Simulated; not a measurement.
{"formula": "CdSiSb2", "space_group": "I-42d", "property": "Pockels effect", "method": {"name": "r²SCAN perturbation theory for χ⁽²⁾, the Raman tensors and the Born charges, and r²SCAN+rVV10 finite displacements for the vibrations at Γ, in a clamped cell at 0 K and at low optical frequency", "program": "The DFT code, with our own scripts for combining those by Veithen, Gonze and Ghosez's formula", "known_error": "The error of these figures isn't known, since our tests against measurement counted no such run."}, "notes": ["The values leave out spin–orbit coupling.", "The remaining notes are on the crystal's structure and ground state.", "Without spin–orbit coupling, a narrow gap in r²SCAN+rVV10 of a compound of Sb, Te, Hg or Tl can be too wide as well as too narrow.", "With spin–orbit coupling a gap in r²SCAN+rVV10 is usually too narrow, so it needn't be nearer the real one than the gap without."], "caution": "Some of these results are doubtful; see the notes after them.", "values": {"largest_r_pm_per_V": null, "largest_n3r_pm_per_V": null, "largest_n3r_over_the_permittivity_along_the_field_pm_per_V": null}, "structure": {"cell": {"a": 6.318, "c": 11.984}, "sites": [["Cd", "4a", 0, 0, 0], ["Si", "4b", 0, 0, 0.5], ["Sb", "8d", 0.2788, 0.25, 0.125]], "relaxed_in": "r²SCAN+rVV10", "starting_structure": "a calculated one from the Alexandria database"}, "ground_state": {"method": "r²SCAN+rVV10", "program": "dft", "energy_above_hull_meV_per_atom": 79, "magnetic_order": "none"}, "notes_on_the_results": {"notes": ["This run failed a check, so its figures are only in these notes, as calculated, and aren't given as values. In r²SCAN+rVV10 the least direct gap is only 0.65 eV, under our limit of 0.7 eV, below which a response of third order depends strongly on the gap, and may not be converged.", "The electrons' response keeps r²SCAN's own gap, which is about 0.7 eV on its k-mesh, though a mesh can miss the band edges. The cell is clamped, as above its acoustic resonances, so the part that a piezoelectric strain adds is left out.", "r in pm/V, with its electrons' and its ions' parts in brackets, and x, y and z along a, b and c: r₆₃ = −5.76 (−5.92, +0.16), r₄₁ = −4.96 (−5.77, +0.81), and symmetry gives the rest.", "The largest coefficient for any polarisation of the light and direction of the field is 6.09 pm/V, for light polarised at θ = 60° from z and φ = 45° from x, and a field at θ = 45° from z and φ = 45° from x. The clamped permittivity along that field is 16.0.", "Of that coefficient, taken as positive, the electrons give +6.67 pm/V and the ions −0.58. The ions' largest parts come from the vibrations at 66 cm⁻¹ (+0.22 pm/V, with its kinetic energy 51% on Sb, 37% on Cd and 11% on Si), 81 cm⁻¹ (−0.21 pm/V, with 72% on Sb, 16% on Cd and 11% on Si) and 320 cm⁻¹ (−0.19 pm/V, with 81% on Si and 19% on Sb).", "The electrons' refractive index n at low frequency is 3.806 for light polarised across c and 3.856 along it. A field E changes the refractive index n by −n³rE/2.", "The product n³r reaches 339 pm/V, for about the same light and field as r.", "The ratio of n³r to the clamped permittivity along the field reaches 21.2 pm/V, for about the same light and field as r."]}, "run_times": {"this_property": ["r²SCAN DFPT Raman tensors and χ⁽²⁾ with their ground state (8 atoms, 4×4×4 k-mesh, 9×9×9 k-mesh for the density and further k-points of its own for the field's response): 18 min on 16 vCPUs (AMD EPYC).", "r²SCAN+rVV10 finite-difference Γ-point phonons with their ground state (8 atoms, 200 k-points): 99 s on 16 vCPUs (AMD EPYC).", "r²SCAN DFPT permittivity and Born charges with their ground state (8 atoms, 200 k-points, further k-points of its own for the field's response): 52 s on 16 vCPUs (AMD EPYC).", "Together these used 5.5 vCPU-hours."]}}